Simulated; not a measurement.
{"formula": "BaAs2S4", "space_group": "Cc", "property": "Bader charges", "method": {"name": "r²SCAN+rVV10, with Bader's analysis of the density", "program": "our DFT code", "known_error": "In our tests on over 100 crystals, our DFT code's and VASP's mean charges of an element differed by 0.01 e in the median, and by about 0.3 e at most, in perchlorates, where our DFT code's match a calculation with all the electrons."}, "notes": ["Sites are numbered by element in the order of the structure's list, and are given only where an element's atoms differ by 0.05 e or more.", "A Bader charge is not an oxidation state: in a salt it's usually smaller, and in an alloy it also counts how the atoms share the space.", "Our own script averages the atoms' charges, and gives any maximum of the density on a bond between two like atoms of a non-metal or metalloid to those atoms.", "The remaining notes are on the crystal's structure and ground state.", "The gap in r²SCAN+rVV10 is typically 20 to 30% too narrow, by our tests."], "values": {"mean_charges_e": {"Ba": 1.55, "As": 0.86, "S": -0.81}, "charges_of_unlike_sites_e": {"S1": -0.74, "S2": -0.86, "S3": -0.78, "S4": -0.88}, "mean_basin_volumes_Å3": {"Ba": 27.8, "As": 20.7, "S": 29.5}}, "structure": {"cell": {"a": 9.706, "b": 8.267, "c": 10.197, "beta": 112.92}, "sites": [["Ba", "4a", 0, 0.1268, 0], ["As", "4a", 0.0673, 0.4529, 0.7644], ["As", "4a", 0.3355, 0.1572, 0.8819], ["S", "4a", 0.0908, 0.1808, 0.7211], ["S", "4a", 0.2044, 0.4471, 0.9933], ["S", "4a", 0.3328, 0.0936, 0.2663], ["S", "4a", 0.4635, 0.3152, 0.8005]], "relaxed_in": "r²SCAN+rVV10", "starting_structure": "a calculated one from the Alexandria database"}, "ground_state": {"method": "r²SCAN+rVV10", "program": "our DFT code", "energy_above_hull_meV_per_atom": 58, "magnetic_order": "none"}, "notes_on_the_results": {"notes": ["The remaining notes are on the crystal's structure and ground state.", "The crystal lies 58 meV per atom above another structure of this formula, one built by analogy with a form of BaSb₂S₄, in space group P2_1/c."]}, "run_times": {"this_property": ["Our DFT code, r²SCAN+rVV10 single point with Bader charges (14 atoms, 120 k-points): 20 s on 16 vCPUs (AMD EPYC)."]}}